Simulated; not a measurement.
{"formula": "GaTaO4", "space_group": "Cmmm", "property": "elastic stiffness", "method": {"name": "r²SCAN, from the stresses under strains of about 1% with the atoms relaxed, at 0 K", "program": "dft", "known_error": "In our tests of r²SCAN on semiconductors and insulators without moments, the bulk modulus was typically 6% from the measured one (167 crystals), and the shear modulus 4%, mostly too high (57)."}, "notes": ["The constants are the independent ones, in Voigt's notation, with x along a and y in the plane of a and b.", "The first three moduli are a polycrystal's, as Hill's means of Reuss's and Voigt's bounds, and they give the sound speeds and the Debye temperature. The hydrostatic bulk modulus is a single crystal's, in the limit of zero pressure. The minimum conductivity is Cahill's estimate of what vibrations alone would carry in the same solid fully disordered, at high temperature, and isn't the crystal's.", "An elastically stable crystal can still have unstable vibrations.", "The values leave out spin–orbit coupling.", "The remaining notes are on the crystal's structure and ground state.", "The gap in r²SCAN is typically 20 to 30% too narrow, by our tests."], "caution": "The crystal's structure or ground state is in some doubt; see the notes after the results.", "structure": {"cell": {"a": 6.472, "b": 6.667, "c": 3.025}, "sites": [["Ga", "2a", 0, 0, 0], ["Ta", "2c", 0.5, 0, 0.5], ["O", "4h", 0.1956, 0, 0.5], ["O", "4i", 0, 0.3061, 0]], "relaxed_in": "r²SCAN", "starting_structure": "a calculated one from the Alexandria database"}, "values": {"bulk_modulus_GPa": 219, "shear_modulus_GPa": 110, "young_modulus_GPa": 283, "poisson_ratio": 0.28, "elastically_stable": true, "elastic_constants_GPa": {"C11": 594, "C12": 36.2, "C13": 116, "C22": 298, "C23": 172, "C33": 537, "C44": 113, "C55": 102, "C66": 47.9}, "density_g_per_cm3": 8.01, "hydrostatic_bulk_modulus_GPa": 206, "bulk_modulus_bounds_GPa": [206, 231], "shear_modulus_bounds_GPa": [94.7, 126], "universal_anisotropy_index": 1.8, "bulk_over_shear_modulus": 1.98, "young_moduli_along_x_y_z_GPa": [569, 243, 422], "linear_compressibilities_along_x_y_z_per_TPa": [1.38, 2.8, 0.67], "longitudinal_sound_speed_km_per_s": 6.76, "transverse_sound_speed_km_per_s": 3.71, "mean_sound_speed_km_per_s": 4.14, "debye_temperature_K": 556, "minimum_lattice_thermal_conductivity_W_per_m_K": 1.6}, "ground_state": {"method": "r²SCAN", "program": "dft", "energy_above_hull_meV_per_atom": 30, "magnetic_order": "none"}, "notes_on_the_results": {"notes": ["The remaining notes are on the crystal's structure and ground state.", "The crystal lies 30 meV per atom above another structure of this formula, one built by analogy with a form of InTaO₄, in space group P2/c."]}, "run_times": {"this_property": ["r²SCAN relaxation in a fixed cell for the elastic constants, 7 runs (6 atoms, 300 k-points): from 6 s (1 step) to 15 s (4 steps) on 4 vCPUs (AMD EPYC), summing to 86 s."]}}